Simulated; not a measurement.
{"formula": "LaNb2O6Cl", "space_group": "Pnma", "property": "elastic stiffness", "method": {"name": "r²SCAN, from the stresses under strains of about 1% with the atoms relaxed, at 0 K", "program": "dft", "known_error": "In our tests of r²SCAN on semiconductors and insulators without moments, the bulk modulus was typically 6% from the measured one (167 crystals), and the shear modulus 4%, mostly too high (57)."}, "notes": ["The constants are the independent ones, in Voigt's notation, with x along a and y in the plane of a and b.", "The first three moduli are a polycrystal's, as Hill's means of Reuss's and Voigt's bounds, and they give the sound speeds and the Debye temperature. The hydrostatic bulk modulus is a single crystal's, in the limit of zero pressure. The minimum conductivity is Cahill's estimate of what vibrations alone would carry in the same solid fully disordered, at high temperature, and isn't the crystal's.", "An elastically stable crystal can still have unstable vibrations.", "The remaining notes are on the crystal's structure and ground state.", "In a wide-gap oxide of Ti, V, Nb, Ta, Mo or W, the gap in r²SCAN is typically 0 to 15% below the measured edge of absorption, by our tests."], "values": {"bulk_modulus_GPa": 113, "shear_modulus_GPa": 63.3, "young_modulus_GPa": 160, "poisson_ratio": 0.26, "elastically_stable": true, "elastic_constants_GPa": {"C11": 156, "C12": 57.3, "C13": 90.9, "C22": 282, "C23": 72.2, "C33": 158, "C44": 48.6, "C55": 102, "C66": 68.4}, "density_g_per_cm3": 5.03, "hydrostatic_bulk_modulus_GPa": 111, "bulk_modulus_bounds_GPa": [111, 115], "shear_modulus_bounds_GPa": [57.7, 68.8], "universal_anisotropy_index": 1.0, "bulk_over_shear_modulus": 1.79, "young_moduli_along_x_y_z_GPa": [103, 247, 99.2], "linear_compressibilities_along_x_y_z_per_TPa": [3.79, 1.94, 3.27], "longitudinal_sound_speed_km_per_s": 6.26, "transverse_sound_speed_km_per_s": 3.54, "mean_sound_speed_km_per_s": 3.94, "debye_temperature_K": 475, "minimum_lattice_thermal_conductivity_W_per_m_K": 1.2}, "structure": {"cell": {"a": 9.814, "b": 7.314, "c": 8.386}, "sites": [["La", "4c", 0.179, 0.25, 0.31], ["Nb", "4a", 0, 0, 0], ["Nb", "4c", 0.2627, 0.25, 0.7661], ["O", "4c", 0.1685, 0.25, 0.5861], ["O", "4c", 0.4957, 0.25, 0.4203], ["O", "8d", 0.1053, 0.5561, 0.1971], ["O", "8d", 0.1726, 0.0488, 0.884], ["Cl", "4c", 0.3944, 0.25, 0.0699]], "relaxed_in": "r²SCAN", "starting_structure": "a calculated one from the Materials Project"}, "ground_state": {"method": "r²SCAN", "program": "dft", "energy_above_hull_meV_per_atom": 5, "magnetic_order": "none"}, "run_times": {"this_property": ["r²SCAN relaxation in a fixed cell for the elastic constants, 7 runs (40 atoms, 36 k-points): from 24 s (4 steps) to 2.1 min (6 steps) on 16 vCPUs (Intel Xeon), summing to 7.9 min."]}}